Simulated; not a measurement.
{"formula": "C4H5AgN2", "space_group": "P2_1/c", "property": "Seebeck coefficient against doping and temperature", "of": {"carriers": "electrons"}, "method": {"name": "Boltzmann equation at a constant relaxation time, on HSE06's bands with spin–orbit coupling, as our own script fitted them to its levels and r²SCAN's", "program": "The DFT code and BoltzTraP2 26.3.1", "known_error": "In our only tests with gaps over 1 eV in r²SCAN, on three oxides and TiCoSb, whose gaps reach 2.2 eV, it fell short of all 14 measured coefficients, typically by a third. Our checks add no k-points between the lines that a note describes, so a value can occasionally be off by several times what they show, above all where many bands cross near an edge, as in a supercell."}, "notes": ["Each mass is that of one parabolic band with as many electrons and the same conductivity or Seebeck coefficient.", "The values without an axis are for grains of all orientations side by side. In so low a symmetry the axes are the conductivity's principal ones, which are found anew at each doping and temperature.", "While one sign of carrier conducts, the coefficient depends on how the relaxation time changes with energy, and not on its length. The second set of values has scattering in proportion to the density of states, which in doped crystals missed measurements by more, nearly always falling short, and sometimes had the wrong sign.", "The highest power factor is sought among the dopings of 10¹⁷ to 10²¹ per cm³ that give the coefficient the carriers' own sign, and leave the Fermi level within 0.5 eV of the gap.", "Doping only moves the Fermi level in the static crystal's bands, which is crude at 10²¹ per cm³. Phonon drag and polarons are left out, and whether the crystal can be so doped or so heated isn't calculated.", "The remaining notes are on the crystal's structure and ground state.", "The gap in r²SCAN+rVV10 is typically 20 to 30% too narrow, by our tests."], "structure": {"cell": {"a": 7.372, "b": 5.81, "c": 12.807, "beta": 121.6}, "sites": [["Ag", "2a", 0, 0, 0], ["Ag", "2b", 0.5, 0, 0], ["C", "4e", 0.1565, 0.0655, 0.2717], ["C", "4e", 0.2646, 0.5464, 0.8818], ["C", "4e", 0.2666, 0.7368, 0.2443], ["C", "4e", 0.308, 0.5442, 0.1842], ["N", "4e", 0.1581, 0.5724, 0.685], ["N", "4e", 0.3353, 0.746, 0.3643], ["H", "4e", 0.0805, 0.2317, 0.2492], ["H", "4e", 0.1595, 0.4795, 0.1054], ["H", "4e", 0.2975, 0.4918, 0.9704], ["H", "4e", 0.3848, 0.0973, 0.7482], ["H", "4e", 0.4125, 0.598, 0.1517]], "relaxed_in": "r²SCAN+rVV10", "starting_structure": "a measured one from the Crystallography Open Database"}, "values": {"net_doping_per_cm3": [1e+18, 1e+19, 1e+20, 1e+21], "seebeck_coefficient_microvolt_per_K": {"300 K": [-673, -475, -279, -92], "600 K": [-734, -536, -338, -141], "900 K": [-763, -564, -366, -166]}, "seebeck_coefficient_with_scattering_by_density_of_states_microvolt_per_K": {"300 K": [-632, -435, -249, -89], "600 K": [-720, -522, -325, -133], "900 K": [-753, -554, -356, -158]}, "seebeck_coefficient_by_axis_microvolt_per_K": {"best conducting": {"300 K": [-673, -475, -278, -86], "600 K": [-727, -528, -330, -130], "900 K": [-750, -552, -353, -151]}, "second": {"300 K": [-678, -480, -283, -98], "600 K": [-744, -546, -348, -152], "900 K": [-775, -577, -378, -179]}, "third": {"300 K": [-665, -467, -272, -94], "600 K": [-737, -539, -341, -148], "900 K": [-771, -573, -375, -177]}}, "conductivity_over_relaxation_time_1e18_per_ohm_m_s": {"300 K": [0.015, 0.15, 1.5, 14], "600 K": [0.014, 0.14, 1.4, 13], "900 K": [0.013, 0.13, 1.3, 12]}, "conductivity_over_relaxation_time_by_axis_1e18_per_ohm_m_s": {"best conducting": {"300 K": [0.023, 0.23, 2.3, 21], "600 K": [0.02, 0.2, 2.0, 18], "900 K": [0.018, 0.18, 1.8, 16]}, "second": {"300 K": [0.014, 0.14, 1.4, 14], "600 K": [0.014, 0.14, 1.4, 13], "900 K": [0.013, 0.13, 1.3, 13]}, "third": {"300 K": [0.0091, 0.09, 0.88, 7.9], "600 K": [0.0081, 0.081, 0.8, 7.7], "900 K": [0.0076, 0.076, 0.76, 7.4]}}, "fermi_level_above_the_conduction_band_bottom_eV": {"300 K": [-0.13, -0.07, -0.01, 0.08], "600 K": [-0.32, -0.2, -0.08, 0.07], "900 K": [-0.53, -0.35, -0.17, 0.04]}, "conductivity_mass_in_electron_masses": {"300 K": [1.8, 1.8, 1.9, 2.0], "600 K": [2.0, 2.0, 2.0, 2.1], "900 K": [2.2, 2.2, 2.2, 2.3]}, "seebeck_mass_in_electron_masses": {"300 K": [4.0, 4.0, 4.0, 3.2], "600 K": [3.2, 3.2, 3.2, 2.8], "900 K": [2.7, 2.7, 2.7, 2.4]}, "highest_power_factor_over_relaxation_time_1e10_W_per_m_K2_s": {"300 K": 16, "600 K": 28, "900 K": 34}, "doping_at_that_power_factor_per_cm3": {"300 K": 4e+20, "600 K": 7e+20, "900 K": 8e+20}, "seebeck_coefficient_at_that_power_factor_microvolt_per_K": {"300 K": -167, "600 K": -177, "900 K": -183}, "gap_of_these_bands_eV": 4.57}, "ground_state": {"method": "r²SCAN+rVV10", "program": "dft", "energy_above_hull_meV_per_atom": 194, "magnetic_order": "none"}, "notes_on_the_results": {"notes": ["The bands are r²SCAN's, corrected by a fit to HSE06's own levels at 36 k-points. Near the edges the fit misses a point that is left out of it by about 3 meV, on average.", "The bands have a gap of 4.57 eV, against a gap of 3.76 eV in r²SCAN with spin–orbit coupling.", "Within 0.3 eV of their bottom, the conduction bands have minima at the zone-boundary point k = (0, 0.5, 0.5) (one valley, shared by 2 bands) and at Γ (one valley, 0.02 eV higher). Here k is in the reciprocal axes of the conventional cell. Valleys with a barrier of under 15 meV between them count as one. Where two bands cross, the interpolation can make the crossing look like a valley.", "The sums count the calculated bands' states within 1.2 eV of the band edges, with BoltzTraP2's limit on the Fermi function's argument (fd._FD_XMAX) set to 60. For the second set, our script finds the mean squared velocity at each energy in bins of 0.005 meV, on up to eight randomly shifted k-meshes.", "BoltzTraP2 interpolated the bands from 544 k-points that symmetry leaves distinct, and misses further points near the edges by about 1 meV. The crystal's lattice planes lie up to 10.9 Å apart, so each k-point near a band edge was put on a line of 12 across the zone, at right angles to those planes. As a check, the sums were repeated with lines of half as many, and with a Fourier series that is smoother from one line to the next, each time with other random shifts. That changes the given tables of Seebeck coefficients and conductivities by 2% or less, with a coefficient's size taken as at least 86 μV/K and at most 500.", "The remaining notes are on the crystal's structure and ground state.", "Its volume ends 7% smaller than in the measured structure from which it began. The calculation leaves out thermal and zero-point expansion."]}, "run_times": {"this_property": ["r²SCAN single point (48 atoms, 18 k-points): 17 s on 4 vCPUs (AMD EPYC).", "r²SCAN single point (48 atoms, 90 k-points): 19 s on 16 vCPUs (AMD EPYC).", "r²SCAN single point with band energies, 2 runs (48 atoms, 18 k-points): 11 s (bands at 26 k-points) and 19 s (bands at 73 k-points) on 16 vCPUs (AMD EPYC).", "r²SCAN+SOC single point with band energies, 8 runs (48 atoms, 18 k-points): from 16 s (bands at 4 k-points) to 2.5 min (bands at 59 k-points) on 16 vCPUs, summing to 7.9 min.", "Gaussian-process model of a hybrid's correction to the bands, 3 runs: 1 to 2 s each on 4 vCPUs (Intel Xeon), summing to 5 s.", "HSE06+SOC single point with band energies, 5 runs (48 atoms, 12 k-points, bands at 6 k-points, light settings): 2.4 to 3.9 min each on 32 vCPUs (Intel Xeon), summing to 15 min.", "r²SCAN+SOC single point with band energies, 5 runs (48 atoms, 18 k-points): from 65 s (bands at 68 k-points) to 2.9 min (bands at 67 k-points) on 16 vCPUs (Intel Xeon), summing to 8.5 min.", "BoltzTraP2, band interpolation and Boltzmann transport, 3 runs (48 atoms, 12 bands): from 14 s (334 irreducible k-points) to 18 s (544 irreducible k-points) on 4 vCPUs (Intel Xeon), summing to 49 s.", "BoltzTraP2, band interpolation and search for valleys (48 atoms, 12 bands, 211 irreducible k-points): 3 s on 4 vCPUs (Intel Xeon).", "Together these used 13 vCPU-hours."]}}